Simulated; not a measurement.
{"formula": "Cu2Ga2TeS3", "space_group": "C2", "property": "point defect", "of": {"defect": "Ga on Cu's site"}, "method": {"name": "HSE06 supercell at one k-point, with the atoms held where r²SCAN left them after a search in PBEsol, and corrected for its size", "program": "VASP 6.6.1, with our DFT code for the band gap and the permittivities, and pydefect 0.10.1 for the correction"}, "notes": ["Charges from +2 to −2 were calculated, in a supercell of 48 atoms whose images lie 10.3 Å apart. There, at one mean-value k-point, away from Γ, VASP relaxed 19 defect structures with PBEsol, and then, with r²SCAN, the best at each charge that the defect held. A relaxation stops, often at its first step in the second functional, once it is predicted to gain under 4 meV more in the first or 8 meV in the second, and that gain is counted. One that runs out of steps may have up to 50 meV left. The size correction (after Kumagai and Oba) uses a static permittivity of 10.7 to 11.6 by axis.", "Only the nearest neighbours are listed, so longer bonds may be left out.", "The remaining notes are on the crystal's structure and ground state.", "r²SCAN puts Cu's and Ag's filled d levels too high, so such a compound's gap is typically 0.6 to 1.1 eV too narrow, and can close."], "caution": "Some of these results are doubtful; see the notes after them.", "values": {"host_band_gap_eV": 1.77, "stable_charges": [2, 0], "transition_levels": [{"charges": "+2/0", "above_valence_band_eV": 0.94, "below_conduction_band_eV": 0.83}]}, "structure": {"cell": {"a": 12.141, "b": 5.484, "c": 5.513, "beta": 116.31}, "sites": [["Cu", "4c", 0.1382, 0, 0.8629], ["Ga", "4c", 0.1301, 0.5417, 0.3961], ["Te", "2a", 0, 0.2593, 0], ["S", "2b", 0, 0.78, 0.5], ["S", "4c", 0.25, 0.2769, 0.746]], "relaxed_in": "r²SCAN", "starting_structure": "a calculated one from the Open Quantum Materials Database"}, "ground_state": {"method": "r²SCAN", "program": "our DFT code", "energy_above_hull_meV_per_atom": 42, "magnetic_order": "none"}, "notes_on_the_results": {"notes": ["VASP then ran HSE06 on five of the defect's structures and on the perfect cell, with the atoms held. Those are the states that were stable in r²SCAN or might become so, and the hybrid hasn't tested any other charge. The valence-band top is the perfect cell's highest level, moved by r²SCAN's step from its k-point to the true top, and the gap of 1.8 eV is HSE06's by our DFT code. These values leave out spin–orbit coupling, which narrows the ground state's gap by 0.02 eV.", "As the Fermi level rises through the gap, the defect's charge goes from +2 to 0. (+2/0) lies 0.94 eV above the valence-band top and 0.83 eV below the conduction-band bottom. It takes more than one electron at once (negative U), and there the charge +1 lies 0.13 eV higher. No negative state was found to be stable in the gap (though the crossing (0/−1) lies only 0.21 eV inside the conduction band).", "Counting from the valence-band top, the study from r²SCAN's energies, in the same gap, has (+2/0) at 1.00 eV.", "At a charge of +2, it has 3 S at 2.33 Å and 1 Te at 2.55 Å, where Cu had 3 S at 2.31 Å and 1 Te at 2.56 Å. At a charge of 0, it has 3 S at 2.56 to 2.66 Å, 1 Ga at 2.74 Å and 1 Te at 3.07 Å, where Cu had 3 S at 2.31 Å and 1 Te at 2.56 Å, and lies 0.8 Å off the site.", "At a charge of −2 at least one starting structure didn't settle, or rearranged the whole cell, and is left out."], "on_the_method": {"known_error": "This sort of defect wasn't checked systematically, but donors' levels deeper than 0.1 eV were 0.3 eV from measured ones on average, and anion vacancies' 0.5 eV."}}, "run_times": {"this_property": ["Our DFT code, r²SCAN single point (8 atoms, 60 k-points): 8 s on 4 vCPUs (AMD EPYC).", "Our DFT code, HSE06 single point with band energies (8 atoms, 5×5×5 k-mesh, bands at 3 k-points): 2.5 min on 16 vCPUs (AMD EPYC).", "Our DFT code, r²SCAN single point with band energies (8 atoms, 128 k-points, bands at 4 k-points): 13 s on 4 vCPUs (AMD EPYC).", "Our DFT code, r²SCAN DFPT Γ-point phonons, permittivity and Born charges with their ground state (8 atoms, 128 k-points, 432-point k-mesh for the density and further k-points of its own for the field's response): 2.4 min on 16 vCPUs (AMD EPYC).", "pydefect, finite-size charge corrections, 29 runs: 2 to 4 s each on 4 vCPUs (AMD EPYC), summing to 64 s.", "Its runs, timed or not, include those on the perfect crystal, and the semilocal search for the defect's structures."]}}